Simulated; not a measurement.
{"formula": "TaW", "space_group": "Cm", "property": "electric field gradients and quadrupole couplings", "method": {"name": "r²SCAN", "program": "dft", "known_error": "In our tests on 74 crystals, 83 quadrupole couplings of various elements lay typically 10% from the measured ones, and within 25% four times in five, though small ones can be far off."}, "notes": ["The gradients are for atoms at rest. Vzz is the tensor's principal value of largest size. A coupling is the size of eQVzz/h, for the isotope's tabulated quadrupole moment Q (Stone, IAEA, INDC(NDS)-0833, 2021). A site's number counts its element's sites in the structure's order.", "Spin–orbit coupling is left out, which can move the gradients at and beside Ta and W. In our tests it moved some heavy elements' by next to nothing, and Bi's in Bi₂Se₃ by over half.", "We haven't compared a gradient at W1, W2 and W3 with measurement, so the known error doesn't cover it."], "caution": "Some of these results are doubtful; see the notes after them.", "values": {"sites": {"Ta1": {"Vzz_1e21_V_per_m2": 3.48, "asymmetry": 0.87, "Vzz_axis": "at 36° to its shortest bond (to W)", "isotope": "181Ta", "quadrupole_coupling_size_MHz": 267, "highest_NQR_line_MHz": 52.6}, "Ta2": {"Vzz_1e21_V_per_m2": -3.67, "asymmetry": 0.83, "Vzz_axis": "at 81° to its shortest bond (to W)", "isotope": "181Ta", "quadrupole_coupling_size_MHz": 281, "highest_NQR_line_MHz": 55.7}, "Ta3": {"Vzz_1e21_V_per_m2": -2.5, "asymmetry": 0.83, "Vzz_axis": "along b", "isotope": "181Ta", "quadrupole_coupling_size_MHz": 192, "highest_NQR_line_MHz": 38.0}, "W1": {"Vzz_1e21_V_per_m2": -3.82, "asymmetry": 0.19}, "W2": {"Vzz_1e21_V_per_m2": 3.24, "asymmetry": 0.93}, "W3": {"Vzz_1e21_V_per_m2": 3.29, "asymmetry": 0.59}}}, "structure": {"cell": {"a": 10.266, "b": 3.217, "c": 6.451, "beta": 108.47}, "sites": [["Ta", "2a", 0, 0, 0], ["Ta", "2a", 0.0006, 0, 0.4938], ["Ta", "2a", 0.3249, 0, 0.659], ["W", "2a", 0.3265, 0, 0.1595], ["W", "2a", 0.6661, 0, 0.8334], ["W", "2a", 0.6676, 0, 0.3266]], "relaxed_in": "r²SCAN", "starting_structure": "a calculated one from the Alexandria database"}, "ground_state": {"method": "r²SCAN", "program": "dft", "energy_above_hull_meV_per_atom": 13, "magnetic_order": "none"}, "notes_on_the_results": {"notes": ["At Ta1, a coarser mesh of k-points changes the gradient by 7%.", "At Ta3, a coarser mesh of k-points changes the gradient by 13%.", "By Löwdin's projections, Ta1's d orbitals hold 4.09 electrons, and dxy + dx²−y² − (dxz + dyz)/2 − dz² is −0.02, with z along the axis of Vzz; Ta2's d orbitals hold 4.08 electrons, and dxy + dx²−y² − (dxz + dyz)/2 − dz² is 0.00, with z along the axis of Vzz; Ta3's d orbitals hold 4.13 electrons, and dxy + dx²−y² − (dxz + dyz)/2 − dz² is 0.00, with z along the axis of Vzz. These counts move charge from anions to cations, so they compare only between sites with like neighbours, and to about 0.03 electron. A positive imbalance makes Vzz more positive, but uneven p orbitals, which aren't counted, often outweigh it.", "At W1, W2 and W3, a coarser mesh of k-points may change the gradient by up to a quarter, or by 0.04 × 10²¹ V/m² where it is small.", "Where the asymmetry is near 1, Vzz's sign and axis say little.", "The remaining notes are on the crystal's structure and ground state.", "The crystal lies 13 meV per atom above another structure of this formula, one from OQMD in space group Imma."]}, "run_times": {"this_property": ["r²SCAN single point with electric field gradients, 2 runs (6 atoms): 18 s (1,920 k-points) and 33 s (3,888 k-points) on 16 vCPUs (AMD EPYC).", "r²SCAN single point (6 atoms, 972 k-points): 42 s on 4 vCPUs (AMD EPYC).", "Together these used 16 vCPU-minutes."]}}